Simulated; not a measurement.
{"formula": "CsCoFe2Cl8", "space_group": "P-1", "property": "electric field gradients and quadrupole couplings", "method": {"name": "r²SCAN+U+rVV10 (U = 2.3 eV on Co and 2.5 eV on Fe)", "program": "dft", "known_error": "In our tests on 74 crystals, none a known magnet or with a U, 83 quadrupole couplings lay typically 10% from the measured ones, but small ones can be far off, and in four salts with nearly degenerate d orbitals Fe's Mössbauer splittings were mostly 1.6 to 3 times too large."}, "notes": ["The gradients are for atoms at rest. Vzz is the tensor's principal value of largest size. A coupling is the size of eQVzz/h, for the isotope's tabulated quadrupole moment Q (Stone, IAEA, INDC(NDS)-0833, 2021). A site's number counts its element's sites in the structure's order.", "The gradients are those of the magnetic state, whose order, uneven filling of the orbitals or slight distortion can give a site a gradient or an asymmetry that the structure's symmetry forbids. Where it makes a site's atoms differ, the largest is given. An NQR line leaves out the hyperfine field of that order, which would split it.", "The remaining notes are on the crystal's structure and ground state.", "The crystal's structure is within 0.1 Å of space group C2/m.", "r²SCAN+U+rVV10 can choose the wrong magnetic order, or give one to a crystal that really has none.", "With a U, an order of the d orbitals can distort a crystal far more than it really does."], "caution": "Some of these results are doubtful; see the notes after them.", "structure": {"cell": {"a": 6.141, "b": 6.184, "c": 9.442, "alpha": 80.59, "beta": 80.26, "gamma": 68.51}, "sites": [["Cs", "1a", 0, 0, 0], ["Co", "1b", 0, 0, 0.5], ["Fe", "2i", 0.396, 0.3968, 0.301], ["Cl", "2i", 0.2077, 0.7161, 0.6908], ["Cl", "2i", 0.2351, 0.2358, 0.5053], ["Cl", "2i", 0.2826, 0.7908, 0.308], ["Cl", "2i", 0.3291, 0.3243, 0.0926]], "relaxed_in": "r²SCAN+U+rVV10 (U = 2.3 eV on Co and 2.5 eV on Fe)", "starting_structure": "a calculated one from the Alexandria database"}, "values": {"sites": {"Cs": {"Vzz_1e21_V_per_m2": -7.09, "asymmetry": 0.76, "isotope": "133Cs", "quadrupole_coupling_size_MHz": 0.588, "highest_NQR_line_MHz": 0.118}, "Co": {"Vzz_1e21_V_per_m2": 8.35, "asymmetry": 0.23, "isotope": "59Co", "quadrupole_coupling_size_MHz": 84.8, "highest_NQR_line_MHz": 18.1}, "Fe": {"Vzz_1e21_V_per_m2": 10.6, "asymmetry": 0.37}, "Cl1": {"Vzz_1e21_V_per_m2": 10.5, "asymmetry": 0.6, "Vzz_axis": "at 26° to its shortest bond (to Fe)", "isotope": "35Cl", "quadrupole_coupling_size_MHz": 20.7, "highest_NQR_line_MHz": 11.0}, "Cl2": {"Vzz_1e21_V_per_m2": 9.75, "asymmetry": 0.63, "Vzz_axis": "at 25° to its shortest bond (to Fe)", "isotope": "35Cl", "quadrupole_coupling_size_MHz": 19.3, "highest_NQR_line_MHz": 10.3}, "Cl3": {"Vzz_1e21_V_per_m2": 10.4, "asymmetry": 0.52, "Vzz_axis": "at 26° to its shortest bond (to Fe)", "isotope": "35Cl", "quadrupole_coupling_size_MHz": 20.4, "highest_NQR_line_MHz": 10.7}, "Cl4": {"Vzz_1e21_V_per_m2": 9.0, "asymmetry": 0.28, "Vzz_axis": "towards a neighbouring Fe", "isotope": "35Cl", "quadrupole_coupling_size_MHz": 17.8, "highest_NQR_line_MHz": 9.0}}}, "ground_state": {"method": "r²SCAN+U+rVV10", "program": "dft", "energy_above_hull_meV_per_atom": 94, "magnetic_order": "ferrimagnetic", "kind_of_order_is_decided_in_this_method": false}, "notes_on_the_results": {"notes": ["By Löwdin's projections, Cl1's p orbital along the axis of Vzz holds 1.77 electrons, and the two across it 1.90 each on average; Cl2's p orbital along the axis of Vzz holds 1.77 electrons, and the two across it 1.90 each on average; Cl3's p orbital along the axis of Vzz holds 1.77 electrons, and the two across it 1.90 each on average. These counts move charge from anions to cations, so they compare only between sites with like neighbours, and to about 0.03 electron. In our tests an imbalance of under 0.2 electron followed the gradient poorly.", "At Cs, Co and Fe, a coarser mesh of k-points may change the gradient by up to a quarter, or by 0.04 × 10²¹ V/m² where it is small.", "The remaining notes are on the crystal's structure and ground state.", "The crystal's relaxation began in space group C2/m with 12 atoms in the primitive cell, and didn't keep that symmetry.", "The magnetic order is undecided, since the lowest states are too close to rank with confidence.", "The electrons with a U may settle in several states, and this is the lowest that a search found in this cell.", "The ground state's Fermi level lies about 0.2 eV above a gap of about 1.2 eV, with 1 electron between them for every 12 atoms, and about 0.1 eV below a gap of about 1.5 eV, with 1 hole between them for every 12 atoms.", "The crystal comes out as a metal with its U, which suits insulators: a U favours moments, and an order of charges or orbitals that would open a gap can be missed."]}, "run_times": {"this_property": ["r²SCAN+U+rVV10 single point with electric field gradients, 2 runs (12 atoms, spin-polarised): 2.5 min (315 k-points) and 4.1 min (648 k-points) on 16 vCPUs (Intel Xeon).", "r²SCAN+U+rVV10 single point (12 atoms, 320 k-points, spin-polarised): 3.0 min on 16 vCPUs (Intel Xeon).", "Together these used 2.5 vCPU-hours."]}}